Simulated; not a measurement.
{"formula": "CuAlTe1.5Se0.5", "space_group": "I-42d", "property": "random alloy", "of": {"alloy": "CuAl(Te1-xSex)2", "x": 0.25}, "method": {"name": "r²SCAN+rVV10 on a special quasirandom cell of 96 atoms, at 0 K and without the entropy of mixing; the gap is HSE06's without spin–orbit coupling, self-consistent on one k-point, plus what a dense mesh adds in the end members, and with degenerate band edges averaged", "program": "The DFT code, and icet 4.0 for the arrangement", "known_error": "In our tests on 14 alloys of tetrahedral semiconductors, the gap (with spin–orbit coupling, where that was calculated) was on average 0.2 eV narrower than the measured one (mostly at low temperature); outside the nitrides the bowing was on average 0.1 eV off, and usually too small; and six alloys' interaction parameters lay on average 0.03 eV from those fitted to phase diagrams, usually above."}, "notes": ["A point with no name holds a band edge of an end member, and in the alloy may lie on a valley's slope.", "The distances are means over each shared site's 4 nearest atoms.", "The formation energy is relative to fcc Cu, fcc Al, trigonal Se and trigonal Te.", "Coordinates of k are in the reciprocal axes of the conventional cell."], "structure": {"cell": {"a": 5.906, "c": 11.715}, "sites": [["Cu", "4a", 0, 0, 0], ["Al", "4b", 0, 0, 0.5], [{"Te": 0.75, "Se": 0.25}, "8d", 0.2437, 0.25, 0.125]], "relaxed_in": "r²SCAN+rVV10", "starting_structure": "one between the relaxed CuAlTe2 and CuAlSe2, both begun in the structure of CuAlTe2, which is a calculated one from the Materials Project"}, "values": {"band_gap_eV": 2.0, "band_gap_with_spin_orbit_eV": 1.89, "gap_type": "direct", "valence_top_at": "Γ", "conduction_bottom_at": "Γ", "gaps_to_the_conduction_edge_at_other_points_eV": {"near k = (0.06, 0, 1)": 2.38, "zone-boundary point k = (0.5, 0.5, 0)": 2.52}, "bowing_at_this_x_eV": 1.49, "end_members_gaps_in_this_structure_eV": {"CuAlTe2": 2.27, "CuAlSe2": 2.33}, "mixing_energy_meV_per_atom": 15.5, "interaction_parameter_eV_per_shared_site": 0.165, "formation_energy_eV_per_atom": -0.467, "density_g_per_cm3": 5.22, "volume_Å3_per_atom": 25.54, "volume_above_vegards_law_percent": 0.0, "mean_nearest_neighbour_distances_Å": {"Cu–Te": 2.56, "Cu–Se": 2.44, "Al–Te": 2.62, "Al–Se": 2.44}}, "ground_state": {"method": "r²SCAN+rVV10", "program": "dft", "energy_above_hull_meV_per_atom": 16}, "notes_on_the_results": {"notes": ["The gap with spin–orbit coupling is HSE06's, less the 0.11 eV that the coupling takes from r²SCAN+rVV10's gap in this cell.", "The structure is the supercell's average, in CuAlTe2's symmetry, and the atoms lie up to 0.22 Å from its sites. A learned potential took the relaxation's first steps, and DFT finished it."]}, "run_times": {"this_property": ["r²SCAN+rVV10 single point, 7 runs (8 atoms): from 4 s (32 k-points) to 15 s (245 k-points) on 4 vCPUs (AMD EPYC), summing to 71 s.", "r²SCAN+rVV10 relaxation, 2 runs (8 atoms, 75 k-points, 5 steps): 21 s each on 4 vCPUs (AMD EPYC).", "r²SCAN+rVV10 relaxation (96 atoms, 2×2×2 k-mesh, 4 steps): 3.0 min on 16 vCPUs (AMD EPYC).", "r²SCAN+rVV10 single point with band energies, 6 runs (8 atoms): from 8 s (75 k-points, bands at 30 k-points) to 17 s (75 k-points, bands at 38 k-points) on 4 vCPUs (AMD EPYC), summing to 61 s.", "r²SCAN+rVV10 single point with band energies (96 atoms, 1 k-point, bands at 7 k-points): 87 s on 16 vCPUs (AMD EPYC).", "r²SCAN+rVV10+SOC single point with band energies, 3 runs (8 atoms): from 21 s (12 k-points, bands at 3 k-points) to 31 s (32 k-points, bands at 9 k-points) on 4 vCPUs (AMD EPYC), summing to 74 s.", "r²SCAN+rVV10+SOC single point with band energies, 2 runs: 13 s (8 atoms, 32 k-points, with a search for the band edges over many further k-points) and 2.2 min (96 atoms, 1 k-point, bands at 1 k-point) on 16 vCPUs (AMD EPYC).", "The learned potential PET-MAD, first guess at the structure, which DFT may not use (8 atoms): 10 s on 4 vCPUs (Intel Xeon).", "The learned potential PET-MAD, relaxations of the shaken end members, with the choice of their supercell (96 atoms): 40 s on 4 vCPUs (Intel Xeon).", "HSE06 single point with band energies, 4 runs (8 atoms, bands at 3 k-points): from 25 s (12 k-points) to 43 s (75 k-points) on 16 vCPUs (AMD EPYC), summing to 2.4 min.", "icet and the learned potential PET-MAD, search for a special quasirandom structure, and its relaxation to start DFT from (96 atoms): 32 s on 4 vCPUs (Intel Xeon).", "HSE06 single point with unfolded bands (96 atoms, 1 k-point, bands at 3 k-points): 34 min on 32 vCPUs (AMD EPYC).", "Together these used 21 vCPU-hours.", "Of these, the runs added for a random alloy's supercell (methods run: r²SCAN+rVV10, a learned potential, HSE06, r²SCAN+rVV10+SOC) used 21 vCPU-hours.", "A calculation may also rest on runs that weren't added for it.", "Its runs, timed or not, include those on its pure end members."]}}